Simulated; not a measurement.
{"material": "amorphous SiO₂/largely crystalline HfO₂ with an oxide layer of 75% Ta and 25% Ga", "family": "dipole layers between amorphous silica and largely crystalline hafnia", "design": {"dopant": "Ga", "codopant": "Ta", "share": 75}, "added_cations_1e14_per_cm2": {"Ga": 1.81, "Ta": 5.44}, "method": "Learned potentials made this structure. NEP89 quenched the two films, and PET-MAD relaxed them, and then, with every mass set to 25 u, melted the middle of the stack at 5000 K, held it at 3200 K for 4.5 ps, cooled it to 1400 K in 9 ps and then to 100 K, and relaxed it. r²SCAN at 500 eV (PAW, Γ point, dipole correction) then relaxed it for up to 12 steps, towards 0.12 eV/Å. Atoms tagged 0 stayed where the potentials put them, and those tagged 2 moved as one body. The undoped stacks' and crystalline oxides' values were calculated beforehand in the DFT code, with the same PAW files. A threshold shift is the vacuum step of a blank, which is the same stack with a layer of HfO₂, less this stack's.", "check_against_measurements": "This method missed its check: for six elements, differences between mean shifts were 0.32 V off, where 0.25 was allowed and predicting no change gives 0.44. That supports a large change's direction, and not its size. The other quantities are unchecked. No measured shift was compared for Ga.", "limits": "There is no silicon channel, gate metal or fixed charge, and the layer was put at the interface by hand. The potentials have no explicit long-range electrostatics. PET-MAD's energies favour large dipoles more than r²SCAN's do, so it probably exaggerates differences between layers. The slab's free faces can set its gap. The melt's height is fixed by an assumed volume for each oxide, which the added thickness mostly repeats.", "note": "This is one small glass. Its step scatters from glass to glass by 0.6 to 1.2 V, depending on the layer, so only the mean of many is a prediction. A state's shares are as the DFT code divides it among the atoms, and another division would give other shares.", "zero_of_the_shifts": "The blank only adds HfO₂ to HfO₂, which should shift nothing, yet its vacuum step lies 0.26 ± 0.05 V from that of the stack with no layer, for an unknown cause. So the zero of these shifts is unsure by about that much, and those from the blank were mostly more negative than the measured ones. This layer's mean shift is negative from the blank and positive from the stack with no layer, so the calculation doesn't show which way it moves a threshold.", "threshold_shift_of_all_cells_V": {"mean": -0.124, "standard_error": 0.075, "cells": 127, "mean_from_the_stack_with_no_layer": 0.145}, "r2SCAN": {"vacuum_step_hafnia_less_silica_eV": -2.005, "slab_gap_eV": 3.918, "highest_filled_state_shares": {"O": 0.96, "Si": 0.0, "Hf": 0.04, "Ta": 0.0, "Ga": 0.0}, "lowest_empty_state_shares": {"O": 0.38, "Si": 0.0, "Hf": 0.45, "Ta": 0.16, "Ga": 0.0}, "threshold_shift_V": 0.002, "largest_force_left_eV_per_angstrom": 0.076, "dopants": {"Ga": {"effective_coordination_number": 3.93, "oxygen_bond_angstrom": 1.836, "share_of_its_oxygens_on_Si": 0.38, "share_of_its_oxygens_on_Hf": 0.25}, "Ta": {"effective_coordination_number": 5.11, "oxygen_bond_angstrom": 1.957, "share_of_its_oxygens_on_Si": 0.29, "share_of_its_oxygens_on_Hf": 0.54}}, "Si_O_Si_bridges": 42, "oxygens_on_one_Si": 12, "O_O_bonds": 0}, "structure_from_the_learned_potentials": {"cell_angstrom": [10.5, 10.5, 30.0], "elements": "O O Si O Si Si Si O O O O Si O O O O O O O Si O Si O Si O Si Si O O Si O Si O O O O O Si O O Si O Si Si O O Si O O O O Si Si O O O Si O Si O O O O O O O O Si O Si Si O Hf O O Hf O Hf O O Hf O Hf O O O O O Hf Hf O O Hf O O O O Hf O O Hf O O O O O O O Hf Hf O O O O Hf O Hf O Hf Hf O O Hf Hf Hf O O Hf O O Hf O Hf O O O O Hf O Hf O O O O Ta O O Ta O O O Ta O O O O O O Ta Ga O Ta Ta Ga O O O O O O", "tags": "01110001101101101001010101101101101111000100010111111011000110001001110122111111122221211221121121211211112212212122222112221121222221112211212111111111111111111111111111", "positions_angstrom": [[1.367, 3.552, 9.177], [1.289, 4.118, 11.584], [6.8, 4.928, 9.748], [3.506, 10.388, 16.262], [2.68, 0.043, 7.382], [1.785, 3.06, 7.681], [7.221, 2.867, 6.066], [7.316, 7.508, 13.205], [8.949, 9.1, 11.028], [1.906, 1.447, 7.614], [6.342, 8.869, 11.241], [3.454, 7.615, 12.247], [5.672, 4.278, 8.769], [0.618, 10.347, 11.919], [2.736, 2.269, 15.612], [3.459, 10.0, 8.728], [0.286, 3.012, 15.84], [0.466, 3.497, 6.756], [2.461, 7.602, 8.708], [1.23, 1.946, 15.071], [6.526, 1.433, 5.665], [0.661, 7.28, 13.136], [8.234, 2.994, 7.418], [7.547, 9.822, 10.727], [9.153, 5.465, 6.688], [4.46, 4.881, 11.6], [7.385, 0.682, 13.338], [6.089, 9.77, 6.899], [7.549, 0.661, 11.665], [6.176, 8.583, 12.82], [8.081, 5.749, 9.006], [0.043, 9.14, 11.006], [6.618, 0.338, 16.182], [5.876, 3.805, 6.279], [1.206, 2.037, 13.46], [0.543, 7.701, 11.576], [5.74, 5.619, 10.832], [2.176, 3.247, 10.596], [10.291, 7.312, 8.001], [7.688, 7.738, 7.476], [4.943, 3.433, 7.589], [8.745, 0.223, 14.112], [8.811, 6.591, 7.809], [9.366, 3.856, 6.536], [3.839, 0.305, 6.234], [3.534, 8.48, 10.879], [5.399, 0.698, 6.631], [3.679, 3.854, 10.582], [9.35, 5.55, 11.723], [4.754, 4.13, 12.987], [2.213, 7.892, 13.381], [0.07, 4.648, 12.412], [8.272, 4.361, 12.129], [5.242, 8.067, 8.689], [7.531, 3.867, 10.777], [6.819, 2.081, 13.851], [3.756, 8.474, 9.26], [8.5, 3.417, 5.146], [6.584, 8.789, 8.066], [2.74, 10.433, 13.436], [0.743, 5.7, 13.448], [1.533, 9.385, 7.085], [3.312, 3.668, 7.379], [7.314, 9.8, 9.115], [4.736, 7.959, 13.133], [0.505, 9.265, 9.478], [5.182, 1.82, 7.821], [1.77, 0.86, 12.47], [7.358, 4.858, 13.379], [3.297, 1.398, 16.86], [1.046, 8.33, 8.264], [2.28, 1.703, 11.153], [8.406, 9.709, 23.319], [4.908, 0.645, 24.847], [6.638, 5.76, 19.654], [3.198, 8.652, 20.477], [1.318, 9.413, 21.221], [1.126, 7.425, 18.022], [6.955, 8.905, 19.464], [5.128, 9.425, 21.179], [9.966, 2.794, 20.627], [10.154, 5.577, 23.038], [1.402, 4.458, 23.323], [3.156, 0.321, 23.035], [3.155, 5.569, 23.029], [6.398, 6.012, 15.584], [10.156, 0.326, 23.027], [1.116, 8.492, 16.174], [8.704, 5.668, 19.562], [6.656, 7.045, 24.42], [1.404, 0.643, 24.848], [4.779, 4.288, 21.269], [9.718, 9.571, 15.378], [1.402, 3.085, 24.798], [3.149, 0.259, 20.023], [9.107, 9.861, 17.217], [4.901, 3.087, 24.802], [6.549, 3.472, 20.596], [3.154, 3.043, 22.841], [0.572, 9.254, 18.948], [6.836, 0.28, 20.484], [8.403, 5.897, 24.854], [1.402, 4.473, 21.276], [8.012, 1.957, 20.764], [4.407, 6.964, 20.677], [8.429, 4.343, 21.166], [10.155, 8.3, 22.841], [6.655, 8.298, 22.837], [6.373, 7.552, 20.801], [10.156, 7.047, 24.426], [4.906, 5.896, 24.843], [8.567, 9.798, 21.216], [10.156, 3.05, 22.84], [5.957, 3.692, 16.05], [3.156, 7.042, 24.416], [3.156, 8.294, 22.832], [10.157, 1.793, 24.421], [6.657, 0.326, 23.03], [6.656, 1.791, 24.425], [3.387, 2.191, 20.839], [9.213, 5.27, 15.29], [8.407, 0.644, 24.847], [1.405, 9.708, 23.319], [3.156, 1.792, 24.426], [9.962, 8.467, 20.702], [5.391, 1.743, 20.733], [8.405, 8.339, 24.793], [3.017, 5.279, 20.449], [4.905, 8.337, 24.791], [8.408, 3.085, 24.795], [4.905, 4.454, 23.322], [6.656, 5.573, 23.031], [8.406, 4.46, 23.325], [3.119, 8.34, 18.405], [8.35, 2.811, 16.872], [6.96, 0.756, 18.572], [1.408, 8.337, 24.792], [4.907, 9.708, 23.319], [8.078, 8.153, 15.774], [7.24, 9.351, 17.404], [1.408, 5.896, 24.849], [6.385, 3.542, 18.558], [6.65, 3.047, 22.844], [1.33, 1.786, 20.909], [2.541, 9.298, 15.101], [8.416, 7.094, 21.066], [6.101, 7.571, 17.51], [1.224, 0.488, 19.372], [4.357, 5.688, 17.792], [10.053, 1.29, 19.301], [1.86, 6.924, 19.978], [6.154, 5.243, 17.447], [9.845, 4.027, 18.992], [9.855, 7.222, 19.043], [10.048, 7.96, 14.063], [0.896, 0.344, 15.356], [4.669, 1.87, 17.469], [3.374, 6.068, 11.88], [6.623, 1.995, 17.062], [6.068, 3.704, 14.143], [3.124, 3.546, 19.493], [9.747, 4.272, 16.816], [7.912, 6.582, 14.735], [4.311, 7.529, 17.272], [3.667, 7.915, 15.616], [8.152, 5.47, 17.599], [2.009, 1.282, 17.871], [0.594, 5.631, 17.273], [6.309, 9.97, 13.614], [9.496, 3.437, 12.757]]}, "structure_after_r2SCAN": {"cell_angstrom": [10.5, 10.5, 30.0], "elements": "O O Si O Si Si Si O O O O Si O O O O O O O Si O Si O Si O Si Si O O Si O Si O O O O O Si O O Si O Si Si O O Si O O O O Si Si O O O Si O Si O O O O O O O O Si O Si Si O Hf O O Hf O Hf O O Hf O Hf O O O O O Hf Hf O O Hf O O O O Hf O O Hf O O O O O O O Hf Hf O O O O Hf O Hf O Hf Hf O O Hf Hf Hf O O Hf O O Hf O Hf O O O O Hf O Hf O O O O Ta O O Ta O O O Ta O O O O O O Ta Ga O Ta Ta Ga O O O O O O", "tags": "01110001101101101001010101101101101111000100010111111011000110001001110122111111122221211221121121211211112212212122222112221121222221112211212111111111111111111111111111", "positions_angstrom": [[1.367, 3.552, 9.177], [1.334, 4.197, 11.561], [6.797, 4.95, 9.736], [3.598, 10.598, 16.179], [2.68, 0.043, 7.382], [1.785, 3.06, 7.681], [7.221, 2.867, 6.066], [7.347, 7.696, 13.161], [8.947, 9.188, 11.053], [1.906, 1.447, 7.614], [6.31, 9.01, 11.235], [3.482, 7.697, 12.251], [5.672, 4.278, 8.769], [0.648, 10.408, 11.889], [2.838, 2.455, 15.444], [3.459, 10.0, 8.728], [0.41, 3.234, 15.732], [0.466, 3.497, 6.756], [2.461, 7.602, 8.708], [1.312, 2.129, 14.966], [6.526, 1.433, 5.665], [0.698, 7.36, 13.13], [8.234, 2.994, 7.418], [7.552, 9.908, 10.711], [9.153, 5.465, 6.688], [4.475, 4.964, 11.558], [7.422, 0.837, 13.268], [6.089, 9.77, 6.899], [7.564, 0.779, 11.6], [6.175, 8.75, 12.812], [8.081, 5.749, 9.006], [0.04, 9.194, 11.002], [6.693, 0.597, 16.084], [5.876, 3.805, 6.279], [1.232, 2.144, 13.357], [0.539, 7.759, 11.574], [5.744, 5.698, 10.78], [2.203, 3.314, 10.572], [10.291, 7.312, 8.001], [7.688, 7.738, 7.476], [4.943, 3.433, 7.589], [8.795, 0.364, 14.013], [8.811, 6.591, 7.809], [9.366, 3.856, 6.536], [3.839, 0.305, 6.234], [3.535, 8.535, 10.873], [5.399, 0.698, 6.631], [3.69, 3.945, 10.543], [9.407, 5.626, 11.653], [4.794, 4.205, 12.928], [2.234, 7.998, 13.358], [0.112, 4.737, 12.378], [8.315, 4.469, 12.107], [5.242, 8.067, 8.689], [7.535, 3.926, 10.798], [6.909, 2.263, 13.768], [3.756, 8.474, 9.26], [8.5, 3.417, 5.146], [6.584, 8.789, 8.066], [2.802, 10.553, 13.347], [0.794, 5.78, 13.42], [1.533, 9.385, 7.085], [3.312, 3.668, 7.379], [7.314, 9.8, 9.115], [4.753, 8.091, 13.135], [0.505, 9.265, 9.478], [5.182, 1.82, 7.821], [1.794, 0.946, 12.395], [7.412, 5.046, 13.33], [3.397, 1.63, 16.724], [1.046, 8.33, 8.264], [2.32, 1.763, 11.082], [8.525, 10.059, 23.179], [5.027, 0.995, 24.706], [6.756, 6.042, 19.549], [3.302, 8.973, 20.348], [1.414, 9.763, 21.079], [1.214, 7.691, 17.913], [7.09, 9.187, 19.36], [5.246, 9.749, 21.046], [10.054, 3.072, 20.497], [10.272, 5.927, 22.898], [1.52, 4.808, 23.183], [3.275, 0.671, 22.895], [3.273, 5.918, 22.888], [6.456, 6.263, 15.515], [10.275, 0.676, 22.887], [1.177, 8.702, 16.062], [8.819, 5.964, 19.43], [6.774, 7.394, 24.28], [1.522, 0.993, 24.708], [4.895, 4.63, 21.128], [9.794, 9.746, 15.28], [1.52, 3.435, 24.658], [3.257, 0.566, 19.88], [9.188, 10.11, 17.102], [5.019, 3.437, 24.661], [6.657, 3.782, 20.48], [3.272, 3.393, 22.701], [0.684, 9.542, 18.813], [6.938, 0.583, 20.367], [8.522, 6.247, 24.714], [1.576, 4.818, 21.131], [8.111, 2.261, 20.648], [4.524, 7.295, 20.536], [8.552, 4.653, 21.04], [10.273, 8.65, 22.701], [6.773, 8.648, 22.697], [6.494, 7.849, 20.688], [10.274, 7.397, 24.286], [5.024, 6.245, 24.703], [8.688, 10.118, 21.084], [10.275, 3.4, 22.7], [6.056, 3.946, 15.961], [3.274, 7.392, 24.276], [3.274, 8.644, 22.692], [10.275, 2.143, 24.281], [6.775, 0.676, 22.89], [6.775, 2.141, 24.285], [3.484, 2.492, 20.716], [9.287, 5.459, 15.196], [8.525, 0.993, 24.707], [1.524, 10.058, 23.179], [3.274, 2.142, 24.286], [10.065, 8.772, 20.567], [5.499, 2.06, 20.624], [8.523, 8.689, 24.653], [3.169, 5.591, 20.234], [5.023, 8.686, 24.65], [8.526, 3.435, 24.655], [5.023, 4.804, 23.182], [6.775, 5.923, 22.891], [8.524, 4.81, 23.185], [3.219, 8.63, 18.288], [8.455, 3.066, 16.772], [7.055, 1.033, 18.464], [1.526, 8.687, 24.652], [5.025, 10.058, 23.179], [8.145, 8.376, 15.713], [7.323, 9.618, 17.301], [1.526, 6.246, 24.709], [6.494, 3.808, 18.448], [6.769, 3.396, 22.704], [1.428, 2.097, 20.778], [2.631, 9.495, 15.028], [8.533, 7.39, 20.948], [6.197, 7.823, 17.436], [1.318, 0.778, 19.246], [4.45, 5.949, 17.792], [10.145, 1.58, 19.172], [1.954, 7.248, 19.872], [6.25, 5.509, 17.366], [9.94, 4.302, 18.87], [9.941, 7.529, 18.909], [10.065, 8.034, 14.044], [0.977, 0.534, 15.286], [4.759, 2.133, 17.334], [3.41, 6.151, 11.891], [6.717, 2.258, 16.955], [6.137, 3.88, 14.066], [3.254, 3.811, 19.346], [9.862, 4.493, 16.705], [7.991, 6.804, 14.676], [4.409, 7.768, 17.202], [3.738, 8.102, 15.554], [8.242, 5.735, 17.489], [2.105, 1.557, 17.735], [0.685, 5.895, 17.176], [6.321, 10.147, 13.589], [9.527, 3.548, 12.758]]}, "run_times": ["melt and quench of 2 cells with the learned potential PET-MAD, 64 runs (170 atoms): 2,412 to 5,219 s each on 4 vCPUs (AMD EPYC, Intel Xeon).", "r²SCAN relaxation, 128 runs (170 atoms): 120 to 754 s each on 16 vCPUs (AMD EPYC, Intel Xeon).", "HSE06 single point, 4 runs (170 atoms): 473 to 785 s each on 16 vCPUs (AMD EPYC, Intel Xeon)."]}